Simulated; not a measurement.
{"formula": "TbPO4", "space_group": "I4_1/amd", "property": "Seebeck coefficient against doping and temperature", "of": {"carriers": "holes"}, "method": {"name": "Boltzmann equation at a constant relaxation time, on r²SCAN's bands with spin–orbit coupling", "program": "VASP 6.6.1 and BoltzTraP2 26.3.1", "known_error": "In our only tests with gaps over 1 eV in r²SCAN, on three oxides and TiCoSb, whose gaps reach 2.2 eV, it fell short of all 14 measured coefficients, typically by a third."}, "notes": ["The bands are VASP's, with its own PAW files, since our DFT code can't give spin–orbit coupling with the PAW files that we made to hold 4f in the core. So their gap without the coupling can differ from the ground state's.", "BoltzTraP2 interpolated the bands from 173 k-points that symmetry leaves distinct, and misses further points near the edges by about 3 meV.", "Each mass is that of one parabolic band with as many holes and the same conductivity or Seebeck coefficient.", "The values without an axis are for grains of all orientations side by side.", "While one sign of carrier conducts, the coefficient depends on how the relaxation time changes with energy, and not on its length. The second set of values has scattering in proportion to the density of states, which in doped crystals missed measurements by more, nearly always falling short, and sometimes had the wrong sign.", "Doping only moves the Fermi level in the static crystal's bands, which is crude at 10²¹ per cm³. Phonon drag and polarons are left out, and whether the crystal can be so doped or so heated isn't calculated.", "The remaining notes are on the crystal's structure and ground state.", "Tb is calculated as trivalent, with its 4f electrons held in the core, so their moment and levels are left out. Its PAW file is pslibrary's, regenerated with an added f projector that was set by agreement with VASP.", "Tb's filled 4f level can really lie above the anions' bands, and narrow the gap greatly.", "The gap in r²SCAN is usually too narrow, unless a real 4f level lies inside it."], "caution": "Some of these results are doubtful; see the notes after them.", "values": {"net_doping_per_cm3": [1e+18, 1e+19, 1e+20, 1e+21], "seebeck_coefficient_microvolt_per_K": {"300 K": [683, 486, 292, 144], "600 K": [817, 619, 423, 240], "900 K": [874, 675, 478, 283]}, "seebeck_coefficient_with_scattering_by_density_of_states_microvolt_per_K": {"300 K": [615, 417, 224, 60], "600 K": [722, 524, 328, 152], "900 K": [797, 599, 402, 217]}, "seebeck_coefficient_by_axis_microvolt_per_K": {"a": {"300 K": [675, 477, 284, 134], "600 K": [801, 603, 407, 224], "900 K": [859, 661, 463, 270]}, "c": {"300 K": [739, 541, 347, 193], "600 K": [878, 680, 482, 289], "900 K": [913, 715, 517, 318]}}, "conductivity_over_relaxation_time_1e18_per_ohm_m_s": {"300 K": [0.0089, 0.089, 0.88, 8.4], "600 K": [0.0083, 0.083, 0.83, 8.2], "900 K": [0.0079, 0.079, 0.79, 7.8]}, "conductivity_over_relaxation_time_by_axis_1e18_per_ohm_m_s": {"a": {"300 K": [0.012, 0.12, 1.1, 10], "600 K": [0.0099, 0.099, 0.98, 9.3], "900 K": [0.0086, 0.086, 0.86, 8.4]}, "c": {"300 K": [0.0034, 0.034, 0.35, 4.4], "600 K": [0.0053, 0.053, 0.54, 5.9], "900 K": [0.0064, 0.064, 0.64, 6.6]}}, "fermi_level_below_the_valence_band_top_eV": {"300 K": [-0.14, -0.08, -0.02, 0.07], "600 K": [-0.34, -0.23, -0.1, 0.03], "900 K": [-0.58, -0.4, -0.22, -0.03]}, "conductivity_mass_in_electron_masses": {"300 K": [3.2, 3.2, 3.2, 3.4], "600 K": [3.4, 3.4, 3.4, 3.4], "900 K": [3.6, 3.6, 3.6, 3.6]}, "seebeck_mass_in_electron_masses": {"300 K": [4.4, 4.4, 4.4, 5.8], "600 K": [6.1, 6.2, 6.2, 6.7], "900 K": [6.3, 6.3, 6.3, 6.4]}, "highest_power_factor_over_relaxation_time_1e10_W_per_m_K2_s": {"300 K": 17, "600 K": 47, "900 K": 63}, "doping_at_that_power_factor_per_cm3": {"300 K": 1e+21, "600 K": 1e+21, "900 K": 1e+21}, "seebeck_coefficient_at_that_power_factor_microvolt_per_K": {"300 K": 144, "600 K": 240, "900 K": 283}, "gap_of_these_bands_eV": 6.67}, "structure": {"origin_choice": 2, "cell": {"a": 6.925, "c": 6.044}, "sites": [["Tb", "4a", 0, 0.75, 0.125], ["P", "4b", 0, 0.25, 0.375], ["O", "16h", 0, 0.0757, 0.2164]], "relaxed_in": "r²SCAN", "starting_structure": "a measured one from the Crystallography Open Database"}, "ground_state": {"method": "r²SCAN", "program": "our DFT code", "energy_above_hull_meV_per_atom": 0, "magnetic_order_without_4f_moments": "none"}, "notes_on_the_results": {"notes": ["The bands have a gap of 6.67 eV, against a gap of 6.69 eV without spin–orbit coupling. The 4f electrons of Tb are held in the core. That leaves out their moments, which would scatter the carriers, and their levels, which may lie in the gap and trap them.", "Within 0.3 eV of their top, the valence bands have maxima at Γ (one valley), at a point near k = (0.01, 0, 0.39) (2 valleys, 0.12 eV lower) and at a point near k = (0, 0, 0.45) (2 valleys, 0.15 eV lower). Here k is in the reciprocal axes of the conventional cell. Valleys with a barrier of under 15 meV between them count as one.", "The highest power factor is sought among the dopings of 10¹⁷ to 10²¹ per cm³ that give the coefficient the carriers' own sign, and leave the Fermi level within 0.5 eV of the gap. At 300, 600 and 900 K it is still rising at one of those limits.", "The remaining notes are on the crystal's structure and ground state.", "Only estimates put some other structures of this formula higher, so one may still be lower. They rest partly on a stored DFT result in VASP's r²SCAN, shifted by a fit to the scale of our DFT code's r²SCAN, and partly on a structure that a learned potential relaxed, and DFT didn't."]}, "run_times": {"this_property": ["VASP, r²SCAN single point, 2 runs (12 atoms): 41 s (32 k-points, light settings) and 95 s (144 k-points) on 4 vCPUs (AMD EPYC).", "VASP, r²SCAN single point with band energies (12 atoms, 4×4×4 k-mesh, bands at 94 k-points): 4.3 min on 4 vCPUs (Intel Xeon).", "VASP, r²SCAN+SOC single point with band energies, 3 runs (12 atoms, 4×4×4 k-mesh): from 6.0 min (bands at 18 k-points) to 22 min (bands at 159 k-points) on 16 vCPUs (AMD EPYC), summing to 38 min.", "BoltzTraP2, band interpolation and Boltzmann transport (12 atoms, 11 bands, 173 irreducible k-points): 8 s on 4 vCPUs (Intel Xeon).", "BoltzTraP2, band interpolation and search for valleys (12 atoms, 11 bands, 173 irreducible k-points): 2 s on 4 vCPUs (Intel Xeon).", "Together these used 11 vCPU-hours."]}}